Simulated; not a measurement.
{"material": "amorphous Ta₀.₉La₀.₁O₂.₄ on 4H-SiC", "family": "amorphous insulators on GaN and silicon carbide", "design": {"channel": "4H-SiC", "host": "Ta", "guest": "La", "share": 0.1, "nitrogen": 0}, "what": "one periodic stack of amorphous Ta₀.₉La₀.₁O₂.₄ and 4H-SiC(0001), with two interfaces", "formula": "La3Ta25C120H24O79Si120", "method": "Quenched from the melt with the learned potential PET-MAD, and partly relaxed in r²SCAN with the channel's inner planes held. The barriers use this stack's line-up, HSE06 edges for the channel, and dielectric-dependent PBE0 edges for the vibrating glass. The channel is two mirrored halves, whose backs are capped with hydrogen and face each other across a gap.", "check_against_measurements": {"summary": "Barriers for holes were compared with 18 photoemission values from three groups, mostly of simple oxides on GaN. A change of insulator within one group's values was 0.63 eV off, against 1.03 eV for predicting no change, but among the metal oxides alone it was hardly better than predicting no change. Barriers for electrons failed the same check (1.6 eV off, no better than no change), and oxynitrides, the interface's own dipole and the other properties are unchecked.", "properties": {"barrier for holes": {"bar": "missed, with an error in a change of 0.63 eV, where 0.5 was allowed and predicting no change gives 1.03", "least_change_taken_as_resolved": "0.65 eV"}}, "failed": {"barrier for electrons": "an error in a change of 1.63 eV, against a bar of 0.50 and 1.60 for predicting no change"}}, "known_limit": "Against 12 measured cases on GaN and SiC, ten of this method's conduction edges were within about 0.8 eV, as often high as low. MgO's was about 3 eV too low, and that of an oxide of Al and Ti 1.5 eV too high. So a change in the barrier for electrons between insulators was no better than predicting none.", "caveats": ["By our own rule, a cell is partly crystallised if its cations' strongest Bragg peak is over half a perfect crystal's. Glassy ones have 0.15 to 0.4 of it, and some lie between.", "The hybrid's gaps of these glasses can miss those of real films by about 2 eV either way. Silica's is 9.9 eV against a measured 8.9 (Afanas'ev and Stesmans, 2000), and MgO's barriers on GaN are 2.3 eV for holes and 0.1 for electrons, against a measured 1.2 and 2.8 (Supardan and colleagues, 2019)."], "quench_ps": 13.8, "partly_crystallised": false, "strongest_bragg_peak_of_the_cations": 0.348, "barriers_ev": {"electrons": 0.578, "holes": 1.861}, "r2scan_gap_at_one_k_point_ev": 2.34, "largest_force_left_ev_angstrom": 0.469, "structure_from_learned_potential": {"lattice_angstrom": [[9.228, 5.328, 0.0], [-9.228, 5.328, 0.0], [0.0, 0.0, 45.679]], "sites_fractional": [["Si", 0.9951, 0.4934, 0.6003], ["Si", 0.1662, 0.8363, 0.6003], ["Si", 0.9997, 0.9987, 0.5992], ["Si", 0.1677, 0.3357, 0.5996], ["Si", 0.3348, 0.673, 0.6005], ["Si", 0.3318, 0.167, 0.5985], ["Si", 0.4967, 0.499, 0.5996], ["Si", 0.6683, 0.8328, 0.5991], ["Si", 0.4979, 0.003, 0.599], ["Si", 0.6651, 0.3321, 0.5987], ["Si", 0.8307, 0.6636, 0.6023], ["Si", 0.8303, 0.1594, 0.6002], ["C", 0.1638, 0.6661, 0.5878], ["C", 0.3311, 0.0003, 0.5852], ["C", 0.1657, 0.1676, 0.586], ["C", 0.3326, 0.5043, 0.5864], ["C", 0.5007, 0.8364, 0.5864], ["C", 0.4983, 0.3332, 0.5857], ["C", 0.6652, 0.6639, 0.5866], ["C", 0.8345, 0.9979, 0.5853], ["C", 0.6666, 0.166, 0.586], ["C", 0.8325, 0.499, 0.5867], ["C", 0.9981, 0.831, 0.5869], ["C", 0.9979, 0.3294, 0.5867], ["Si", 0.1659, 0.6665, 0.5454], ["Si", 0.3328, 1.0, 0.5443], ["Si", 0.1662, 0.1668, 0.5446], ["Si", 0.3333, 0.5013, 0.5449], ["Si", 0.5001, 0.8338, 0.5449], ["Si", 0.4997, 0.3334, 0.5445], ["Si", 0.6666, 0.666, 0.5452], ["Si", 0.8338, 0.9997, 0.5445], ["Si", 0.6668, 0.1664, 0.5447], ["Si", 0.8333, 0.5002, 0.5451], ["Si", 0.9993, 0.8325, 0.5452], ["Si", 0.9994, 0.3324, 0.5451], ["C", 0.1667, 0.5, 0.5311], ["C", 0.3333, 0.8333, 0.5311], ["C", 0.1667, 1.0, 0.5311], ["C", 0.3333, 0.3333, 0.5311], ["C", 0.5, 0.6667, 0.5311], ["C", 0.5, 0.1667, 0.5311], ["C", 0.6667, 0.5, 0.5311], ["C", 0.8333, 0.8333, 0.5311], ["C", 0.6667, 1.0, 0.5311], ["C", 0.8333, 0.3333, 0.5311], ["C", 0.0, 0.6667, 0.5311], ["C", 0.0, 0.1667, 0.5311], ["Si", 0.1667, 0.5, 0.4897], ["Si", 0.3333, 0.8333, 0.4897], ["Si", 0.1667, 1.0, 0.4897], ["Si", 0.3333, 0.3333, 0.4897], ["Si", 0.5, 0.6667, 0.4897], ["Si", 0.5, 0.1667, 0.4897], ["Si", 0.6667, 0.5, 0.4897], ["Si", 0.8333, 0.8333, 0.4897], ["Si", 0.6667, 1.0, 0.4897], ["Si", 0.8333, 0.3333, 0.4897], ["Si", 0.0, 0.6667, 0.4897], ["Si", 0.0, 0.1667, 0.4897], ["C", 0.1667, 0.6667, 0.4759], ["C", 0.3333, 0.0, 0.4759], ["C", 0.1667, 0.1667, 0.4759], ["C", 0.3333, 0.5, 0.4759], ["C", 0.5, 0.8333, 0.4759], ["C", 0.5, 0.3333, 0.4759], ["C", 0.6667, 0.6667, 0.4759], ["C", 0.8333, 0.0, 0.4759], ["C", 0.6667, 0.1667, 0.4759], ["C", 0.8333, 0.5, 0.4759], ["C", 0.0, 0.8333, 0.4759], ["C", 0.0, 0.3333, 0.4759], ["Si", 0.1667, 0.6667, 0.4346], ["Si", 0.3333, 0.0, 0.4346], ["Si", 0.1667, 0.1667, 0.4346], ["Si", 0.3333, 0.5, 0.4346], ["Si", 0.5, 0.8333, 0.4346], ["Si", 0.5, 0.3333, 0.4346], ["Si", 0.6667, 0.6667, 0.4346], ["Si", 0.8333, 0.0, 0.4346], ["Si", 0.6667, 0.1667, 0.4346], ["Si", 0.8333, 0.5, 0.4346], ["Si", 0.0, 0.8333, 0.4346], ["Si", 0.0, 0.3333, 0.4346], ["C", 1.0, 0.5, 0.4209], ["C", 0.1667, 0.8333, 0.4209], ["C", 0.0, 0.0, 0.4209], ["C", 0.1667, 0.3333, 0.4209], ["C", 0.3333, 0.6667, 0.4209], ["C", 0.3333, 0.1667, 0.4209], ["C", 0.5, 0.5, 0.4209], ["C", 0.6667, 0.8333, 0.4209], ["C", 0.5, 1.0, 0.4209], ["C", 0.6667, 0.3333, 0.4209], ["C", 0.8333, 0.6667, 0.4209], ["C", 0.8333, 0.1667, 0.4209], ["Si", 1.0, 0.5, 0.3794], ["Si", 0.1667, 0.8333, 0.3794], ["Si", 0.0, 0.0, 0.3794], ["Si", 0.1667, 0.3333, 0.3794], ["Si", 0.3333, 0.6667, 0.3794], ["Si", 0.3333, 0.1667, 0.3794], ["Si", 0.5, 0.5, 0.3794], ["Si", 0.6667, 0.8333, 0.3794], ["Si", 0.5, 1.0, 0.3794], ["Si", 0.6667, 0.3333, 0.3794], ["Si", 0.8333, 0.6667, 0.3794], ["Si", 0.8333, 0.1667, 0.3794], ["C", 0.1667, 0.6667, 0.3656], ["C", 0.3333, 0.0, 0.3656], ["C", 0.1667, 0.1667, 0.3656], ["C", 0.3333, 0.5, 0.3656], ["C", 0.5, 0.8333, 0.3656], ["C", 0.5, 0.3333, 0.3656], ["C", 0.6667, 0.6667, 0.3656], ["C", 0.8333, 0.0, 0.3656], ["C", 0.6667, 0.1667, 0.3656], ["C", 0.8333, 0.5, 0.3656], ["C", 0.0, 0.8333, 0.3656], ["C", 0.0, 0.3333, 0.3656], ["H", 0.1667, 0.6667, 0.3422], ["H", 0.3333, 0.0, 0.3422], ["H", 0.1667, 0.1667, 0.3422], ["H", 0.3333, 0.5, 0.3422], ["H", 0.5, 0.8333, 0.3422], ["H", 0.5, 0.3333, 0.3422], ["H", 0.6667, 0.6667, 0.3422], ["H", 0.8333, 0.0, 0.3422], ["H", 0.6667, 0.1667, 0.3422], ["H", 0.8333, 0.5, 0.3422], ["H", 0.0, 0.8333, 0.3422], ["H", 0.0, 0.3333, 0.3422], ["Si", 0.0035, 0.5053, 0.9992], ["Si", 0.1702, 0.8332, 0.0012], ["Si", 0.9983, 0.0004, 0.9998], ["Si", 0.1649, 0.3324, 0.003], ["Si", 0.3349, 0.6644, 0.0006], ["Si", 0.3313, 0.1655, 0.0005], ["Si", 0.5024, 0.5017, 0.9995], ["Si", 0.6718, 0.8479, 0.9963], ["Si", 0.4976, 0.0043, 0.9996], ["Si", 0.669, 0.3376, 0.9983], ["Si", 0.8402, 0.673, 0.9983], ["Si", 0.8344, 0.172, 0.0013], ["C", 0.1698, 0.6671, 0.0143], ["C", 0.3327, 0.0012, 0.0148], ["C", 0.1652, 0.1658, 0.0143], ["C", 0.3359, 0.4998, 0.0145], ["C", 0.5012, 0.8361, 0.012], ["C", 0.5005, 0.3348, 0.013], ["C", 0.67, 0.6739, 0.0105], ["C", 0.8345, 0.0042, 0.014], ["C", 0.6659, 0.1696, 0.0135], ["C", 0.836, 0.5045, 0.0129], ["C", 0.0033, 0.836, 0.0137], ["C", 0.0009, 0.3383, 0.0142], ["Si", 0.167, 0.6666, 0.0553], ["Si", 0.3333, 0.0002, 0.0555], ["Si", 0.1662, 0.1659, 0.0554], ["Si", 0.3342, 0.5001, 0.0555], ["Si", 0.5008, 0.8341, 0.0543], ["Si", 0.5003, 0.3336, 0.0547], ["Si", 0.6675, 0.6685, 0.0538], ["Si", 0.833, 0.0001, 0.055], ["Si", 0.6661, 0.1672, 0.0548], ["Si", 0.8338, 0.5009, 0.0545], ["Si", 0.0004, 0.8336, 0.055], ["Si", 0.9998, 0.3345, 0.0555], ["C", 0.1667, 0.5, 0.0688], ["C", 0.3333, 0.8333, 0.0688], ["C", 0.1667, 1.0, 0.0688], ["C", 0.3333, 0.3333, 0.0688], ["C", 0.5, 0.6667, 0.0688], ["C", 0.5, 0.1667, 0.0688], ["C", 0.6667, 0.5, 0.0688], ["C", 0.8333, 0.8333, 0.0688], ["C", 0.6667, 1.0, 0.0688], ["C", 0.8333, 0.3333, 0.0688], ["C", 0.0, 0.6667, 0.0688], ["C", 0.0, 0.1667, 0.0688], ["Si", 0.1667, 0.5, 0.1102], ["Si", 0.3333, 0.8333, 0.1102], ["Si", 0.1667, 1.0, 0.1102], ["Si", 0.3333, 0.3333, 0.1102], ["Si", 0.5, 0.6667, 0.1102], ["Si", 0.5, 0.1667, 0.1102], ["Si", 0.6667, 0.5, 0.1102], ["Si", 0.8333, 0.8333, 0.1102], ["Si", 0.6667, 1.0, 0.1102], ["Si", 0.8333, 0.3333, 0.1102], ["Si", 0.0, 0.6667, 0.1102], ["Si", 0.0, 0.1667, 0.1102], ["C", 0.1667, 0.6667, 0.124], ["C", 0.3333, 0.0, 0.124], ["C", 0.1667, 0.1667, 0.124], ["C", 0.3333, 0.5, 0.124], ["C", 0.5, 0.8333, 0.124], ["C", 0.5, 0.3333, 0.124], ["C", 0.6667, 0.6667, 0.124], ["C", 0.8333, 0.0, 0.124], ["C", 0.6667, 0.1667, 0.124], ["C", 0.8333, 0.5, 0.124], ["C", 0.0, 0.8333, 0.124], ["C", 0.0, 0.3333, 0.124], ["Si", 0.1667, 0.6667, 0.1654], ["Si", 0.3333, 0.0, 0.1654], ["Si", 0.1667, 0.1667, 0.1654], ["Si", 0.3333, 0.5, 0.1654], ["Si", 0.5, 0.8333, 0.1654], ["Si", 0.5, 0.3333, 0.1654], ["Si", 0.6667, 0.6667, 0.1654], ["Si", 0.8333, 0.0, 0.1654], ["Si", 0.6667, 0.1667, 0.1654], ["Si", 0.8333, 0.5, 0.1654], ["Si", 0.0, 0.8333, 0.1654], ["Si", 0.0, 0.3333, 0.1654], ["C", 1.0, 0.5, 0.179], ["C", 0.1667, 0.8333, 0.179], ["C", 0.0, 0.0, 0.179], ["C", 0.1667, 0.3333, 0.179], ["C", 0.3333, 0.6667, 0.179], ["C", 0.3333, 0.1667, 0.179], ["C", 0.5, 0.5, 0.179], ["C", 0.6667, 0.8333, 0.179], ["C", 0.5, 1.0, 0.179], ["C", 0.6667, 0.3333, 0.179], ["C", 0.8333, 0.6667, 0.179], ["C", 0.8333, 0.1667, 0.179], ["Si", 1.0, 0.5, 0.2205], ["Si", 0.1667, 0.8333, 0.2205], ["Si", 0.0, 0.0, 0.2205], ["Si", 0.1667, 0.3333, 0.2205], ["Si", 0.3333, 0.6667, 0.2205], ["Si", 0.3333, 0.1667, 0.2205], ["Si", 0.5, 0.5, 0.2205], ["Si", 0.6667, 0.8333, 0.2205], ["Si", 0.5, 1.0, 0.2205], ["Si", 0.6667, 0.3333, 0.2205], ["Si", 0.8333, 0.6667, 0.2205], ["Si", 0.8333, 0.1667, 0.2205], ["C", 0.1667, 0.6667, 0.2343], ["C", 0.3333, 0.0, 0.2343], ["C", 0.1667, 0.1667, 0.2343], ["C", 0.3333, 0.5, 0.2343], ["C", 0.5, 0.8333, 0.2343], ["C", 0.5, 0.3333, 0.2343], ["C", 0.6667, 0.6667, 0.2343], ["C", 0.8333, 0.0, 0.2343], ["C", 0.6667, 0.1667, 0.2343], ["C", 0.8333, 0.5, 0.2343], ["C", 0.0, 0.8333, 0.2343], ["C", 0.0, 0.3333, 0.2343], ["H", 0.1667, 0.6667, 0.2577], ["H", 0.3333, 0.0, 0.2577], ["H", 0.1667, 0.1667, 0.2577], ["H", 0.3333, 0.5, 0.2577], ["H", 0.5, 0.8333, 0.2577], ["H", 0.5, 0.3333, 0.2577], ["H", 0.6667, 0.6667, 0.2577], ["H", 0.8333, 0.0, 0.2577], ["H", 0.6667, 0.1667, 0.2577], ["H", 0.8333, 0.5, 0.2577], ["H", 0.0, 0.8333, 0.2577], ["H", 0.0, 0.3333, 0.2577], ["Ta", 0.0848, 0.9378, 0.7372], ["O", 0.0149, 0.9987, 0.6357], ["O", 0.2612, 0.3354, 0.8529], ["O", 0.3283, 0.1671, 0.635], ["O", 0.7216, 0.3288, 0.8695], ["Ta", 0.7471, 0.9796, 0.6669], ["O", 0.0438, 0.6252, 0.9091], ["O", 0.0196, 0.5241, 0.9633], ["O", 0.7488, 0.5594, 0.7946], ["Ta", 0.1534, 0.0061, 0.6631], ["O", 0.5502, 0.0095, 0.8499], ["O", 0.6224, 0.2244, 0.7471], ["O", 0.9143, 0.3014, 0.749], ["O", 0.0729, 0.459, 0.867], ["Ta", 0.7772, 0.9654, 0.7751], ["O", 0.3992, 0.0238, 0.7885], ["O", 0.9267, 0.0526, 0.8037], ["O", 0.4697, 0.1508, 0.9122], ["O", 0.1245, 0.3559, 0.8007], ["O", 0.9485, 0.9823, 0.75], ["O", 0.7063, 0.0112, 0.74], ["O", 0.2756, 0.0873, 0.7445], ["O", 0.6502, 0.3175, 0.6345], ["Ta", 0.5182, 0.191, 0.6631], ["O", 0.7022, 0.7739, 0.7812], ["O", 0.1645, 0.3285, 0.9668], ["O", 0.8185, 0.3653, 0.8086], ["O", 0.4793, 0.3295, 0.6795], ["O", 0.4856, 0.495, 0.9628], ["Ta", 0.0898, 0.198, 0.8223], ["Ta", 0.3512, 0.8353, 0.6665], ["Ta", 0.1343, 0.6306, 0.8406], ["O", 0.3177, 0.1459, 0.965], ["Ta", 0.1134, 0.3279, 0.8859], ["O", 0.1935, 0.4446, 0.6898], ["Ta", 0.6217, 0.5749, 0.7654], ["O", 0.354, 0.7608, 0.7063], ["O", 0.1857, 0.3477, 0.6354], ["La", 0.805, 0.4763, 0.924], ["O", 0.3278, 0.8446, 0.919], ["La", 0.9245, 0.5154, 0.7642], ["O", 0.1839, 0.8623, 0.6365], ["La", 0.7099, 0.6162, 0.6819], ["O", 0.9699, 0.2385, 0.9147], ["O", 0.4777, 0.3808, 0.7512], ["Ta", 0.1837, 0.6689, 0.9356], ["O", 0.8613, 0.6897, 0.9625], ["Ta", 0.2967, 0.5527, 0.7956], ["O", 0.5553, 0.9171, 0.6765], ["Ta", 0.4599, 0.2054, 0.7653], ["Ta", 0.4512, 0.9217, 0.8122], ["O", 0.8619, 0.1505, 0.6915], ["O", 0.7854, 0.8543, 0.6872], ["O", 0.2321, 0.5284, 0.7521], ["O", 0.4441, 0.5086, 0.7958], ["Ta", 0.7719, 0.1947, 0.7233], ["Ta", 0.043, 0.4821, 0.6754], ["O", 0.838, 0.1821, 0.9658], ["Ta", 0.3563, 0.6002, 0.7201], ["O", 0.0547, 0.8917, 0.6957], ["O", 0.8985, 0.4357, 0.7017], ["Ta", 0.8008, 0.0605, 0.9327], ["Ta", 0.3347, 0.0143, 0.9377], ["O", 0.4778, 0.0108, 0.9645], ["O", 0.4234, 0.1685, 0.8589], ["O", 0.6483, 0.9968, 0.7983], ["O", 0.1426, 0.6784, 0.6767], ["O", 0.1823, 0.8246, 0.9651], ["O", 0.983, 0.9894, 0.9645], ["O", 0.3991, 0.7595, 0.7883], ["O", 0.6742, 0.0799, 0.9076], ["O", 0.676, 0.3506, 0.9634], ["O", 0.2982, 0.5948, 0.8355], ["O", 0.2738, 0.3244, 0.9109], ["O", 0.941, 0.6119, 0.8454], ["O", 0.342, 0.703, 0.6366], ["O", 0.8262, 0.6552, 0.6375], ["O", 0.6421, 0.2005, 0.6906], ["O", 0.2395, 0.1656, 0.8108], ["O", 0.478, 0.4842, 0.6353], ["Ta", 0.9452, 0.8472, 0.9307], ["O", 0.2349, 0.5345, 0.9153], ["O", 0.3239, 0.6364, 0.9646], ["Ta", 0.5774, 0.1423, 0.8786], ["O", 0.2731, 0.8276, 0.8383], ["O", 0.0581, 0.7757, 0.7544], ["O", 0.1979, 0.1823, 0.681], ["O", 0.1084, 0.5937, 0.8011], ["Ta", 0.3284, 0.3775, 0.6654], ["Ta", 0.3122, 0.4478, 0.9421], ["O", 0.7487, 0.5908, 0.7357], ["O", 0.6799, 0.8395, 0.6342], ["O", 0.8372, 0.6903, 0.9071], ["Ta", 0.7623, 0.4668, 0.831], ["O", 0.8182, 0.1324, 0.6352], ["O", 0.5262, 0.6586, 0.74], ["O", 0.6871, 0.8906, 0.9609], ["O", 0.4512, 0.5477, 0.6884], ["O", 0.0002, 0.1685, 0.8604], ["O", 0.9841, 0.4665, 0.636], ["Ta", 0.4128, 0.3053, 0.8366], ["O", 0.3378, 0.0075, 0.6795], ["O", 0.1414, 0.9477, 0.9195], ["O", 0.5882, 0.4665, 0.8481], ["O", 0.5233, 0.2932, 0.8032], ["O", 0.8647, 0.9496, 0.9122], ["O", 0.4817, 0.0123, 0.635]]}, "structure_after_r2scan": {"lattice_angstrom": [[9.228, 5.328, 0.0], [-9.228, 5.328, 0.0], [0.0, 0.0, 45.679]], "sites_fractional": [["Si", 0.999, 0.4944, 0.5999], ["Si", 0.167, 0.835, 0.5993], ["Si", 0.0005, 0.9965, 0.5995], ["Si", 0.1694, 0.3339, 0.6003], ["Si", 0.3364, 0.6717, 0.6009], ["Si", 0.3343, 0.1651, 0.5986], ["Si", 0.5008, 0.498, 0.5999], ["Si", 0.6671, 0.83, 0.5986], ["Si", 0.4998, 0.9995, 0.5992], ["Si", 0.6676, 0.3299, 0.599], ["Si", 0.8334, 0.663, 0.6016], ["Si", 0.8326, 0.1576, 0.6012], ["C", 0.1664, 0.6656, 0.5874], ["C", 0.3341, 0.9994, 0.5853], ["C", 0.1673, 0.1659, 0.5864], ["C", 0.3348, 0.5028, 0.5871], ["C", 0.5007, 0.8338, 0.586], ["C", 0.5008, 0.3318, 0.5859], ["C", 0.6668, 0.6629, 0.5863], ["C", 0.8353, 0.9963, 0.5856], ["C", 0.6686, 0.1639, 0.5863], ["C", 0.8341, 0.4972, 0.5866], ["C", 0.9993, 0.8304, 0.5863], ["C", 0.9999, 0.3282, 0.5871], ["Si", 0.1665, 0.6664, 0.5453], ["Si", 0.3335, 0.0001, 0.5444], ["Si", 0.1664, 0.1665, 0.5449], ["Si", 0.3337, 0.5011, 0.5452], ["Si", 0.4998, 0.8333, 0.5448], ["Si", 0.5002, 0.3332, 0.5446], ["Si", 0.6668, 0.6656, 0.5451], ["Si", 0.834, 0.9995, 0.5447], ["Si", 0.6672, 0.1659, 0.5449], ["Si", 0.8334, 0.4996, 0.5451], ["Si", 0.9994, 0.8325, 0.545], ["Si", 0.9996, 0.3317, 0.5453], ["C", 0.1667, 0.5, 0.5311], ["C", 0.3333, 0.8333, 0.5311], ["C", 0.1667, 1.0, 0.5311], ["C", 0.3333, 0.3333, 0.5311], ["C", 0.5, 0.6667, 0.5311], ["C", 0.5, 0.1667, 0.5311], ["C", 0.6667, 0.5, 0.5311], ["C", 0.8333, 0.8333, 0.5311], ["C", 0.6667, 1.0, 0.5311], ["C", 0.8333, 0.3333, 0.5311], ["C", 0.0, 0.6667, 0.5311], ["C", 0.0, 0.1667, 0.5311], ["Si", 0.1667, 0.5, 0.4897], ["Si", 0.3333, 0.8333, 0.4897], ["Si", 0.1667, 1.0, 0.4897], ["Si", 0.3333, 0.3333, 0.4897], ["Si", 0.5, 0.6667, 0.4897], ["Si", 0.5, 0.1667, 0.4897], ["Si", 0.6667, 0.5, 0.4897], ["Si", 0.8333, 0.8333, 0.4897], ["Si", 0.6667, 1.0, 0.4897], ["Si", 0.8333, 0.3333, 0.4897], ["Si", 0.0, 0.6667, 0.4897], ["Si", 0.0, 0.1667, 0.4897], ["C", 0.1667, 0.6667, 0.4759], ["C", 0.3333, 0.0, 0.4759], ["C", 0.1667, 0.1667, 0.4759], ["C", 0.3333, 0.5, 0.4759], ["C", 0.5, 0.8333, 0.4759], ["C", 0.5, 0.3333, 0.4759], ["C", 0.6667, 0.6667, 0.4759], ["C", 0.8333, 0.0, 0.4759], ["C", 0.6667, 0.1667, 0.4759], ["C", 0.8333, 0.5, 0.4759], ["C", 0.0, 0.8333, 0.4759], ["C", 0.0, 0.3333, 0.4759], ["Si", 0.1667, 0.6667, 0.4346], ["Si", 0.3333, 0.0, 0.4346], ["Si", 0.1667, 0.1667, 0.4346], ["Si", 0.3333, 0.5, 0.4346], ["Si", 0.5, 0.8333, 0.4346], ["Si", 0.5, 0.3333, 0.4346], ["Si", 0.6667, 0.6667, 0.4346], ["Si", 0.8333, 0.0, 0.4346], ["Si", 0.6667, 0.1667, 0.4346], ["Si", 0.8333, 0.5, 0.4346], ["Si", 0.0, 0.8333, 0.4346], ["Si", 0.0, 0.3333, 0.4346], ["C", 1.0, 0.5, 0.4209], ["C", 0.1667, 0.8333, 0.4209], ["C", 0.0, 0.0, 0.4209], ["C", 0.1667, 0.3333, 0.4209], ["C", 0.3333, 0.6667, 0.4209], ["C", 0.3333, 0.1667, 0.4209], ["C", 0.5, 0.5, 0.4209], ["C", 0.6667, 0.8333, 0.4209], ["C", 0.5, 1.0, 0.4209], ["C", 0.6667, 0.3333, 0.4209], ["C", 0.8333, 0.6667, 0.4209], ["C", 0.8333, 0.1667, 0.4209], ["Si", 1.0, 0.5, 0.3794], ["Si", 0.1667, 0.8333, 0.3794], ["Si", 0.0, 0.0, 0.3794], ["Si", 0.1667, 0.3333, 0.3794], ["Si", 0.3333, 0.6667, 0.3794], ["Si", 0.3333, 0.1667, 0.3794], ["Si", 0.5, 0.5, 0.3794], ["Si", 0.6667, 0.8333, 0.3794], ["Si", 0.5, 1.0, 0.3794], ["Si", 0.6667, 0.3333, 0.3794], ["Si", 0.8333, 0.6667, 0.3794], ["Si", 0.8333, 0.1667, 0.3794], ["C", 0.1667, 0.6667, 0.3656], ["C", 0.3333, 0.0, 0.3656], ["C", 0.1667, 0.1667, 0.3656], ["C", 0.3333, 0.5, 0.3656], ["C", 0.5, 0.8333, 0.3656], ["C", 0.5, 0.3333, 0.3656], ["C", 0.6667, 0.6667, 0.3656], ["C", 0.8333, 0.0, 0.3656], ["C", 0.6667, 0.1667, 0.3656], ["C", 0.8333, 0.5, 0.3656], ["C", 0.0, 0.8333, 0.3656], ["C", 0.0, 0.3333, 0.3656], ["H", 0.1667, 0.6667, 0.3422], ["H", 0.3333, 0.0, 0.3422], ["H", 0.1667, 0.1667, 0.3422], ["H", 0.3333, 0.5, 0.3422], ["H", 0.5, 0.8333, 0.3422], ["H", 0.5, 0.3333, 0.3422], ["H", 0.6667, 0.6667, 0.3422], ["H", 0.8333, 0.0, 0.3422], ["H", 0.6667, 0.1667, 0.3422], ["H", 0.8333, 0.5, 0.3422], ["H", 0.0, 0.8333, 0.3422], ["H", 0.0, 0.3333, 0.3422], ["Si", 0.0043, 0.5068, 0.9977], ["Si", 0.1685, 0.8329, 0.0004], ["Si", 0.9957, 0.9995, 0.9996], ["Si", 0.1653, 0.3341, 0.0018], ["Si", 0.3338, 0.6653, 0.0012], ["Si", 0.3308, 0.1664, 0.001], ["Si", 0.5017, 0.5016, 0.9999], ["Si", 0.6674, 0.8424, 0.9989], ["Si", 0.4961, 0.0033, 0.0001], ["Si", 0.6698, 0.3371, 0.998], ["Si", 0.8369, 0.672, 0.9994], ["Si", 0.8333, 0.1696, 0.0008], ["C", 0.168, 0.6673, 0.0138], ["C", 0.3308, 0.0007, 0.0148], ["C", 0.1637, 0.1667, 0.0137], ["C", 0.3349, 0.4999, 0.0145], ["C", 0.4988, 0.8356, 0.0131], ["C", 0.5012, 0.3348, 0.0128], ["C", 0.6677, 0.6715, 0.012], ["C", 0.8333, 0.0032, 0.0144], ["C", 0.6659, 0.169, 0.0133], ["C", 0.8363, 0.504, 0.0125], ["C", 0.0026, 0.8362, 0.0135], ["C", 0.0002, 0.3384, 0.0131], ["Si", 0.1663, 0.6664, 0.0551], ["Si", 0.3326, 0.9998, 0.0555], ["Si", 0.1657, 0.1661, 0.0551], ["Si", 0.3338, 0.4998, 0.0555], ["Si", 0.4999, 0.8339, 0.0548], ["Si", 0.5005, 0.3336, 0.0546], ["Si", 0.6669, 0.6677, 0.0544], ["Si", 0.8331, 0.0003, 0.0552], ["Si", 0.6662, 0.167, 0.0547], ["Si", 0.8343, 0.5006, 0.0543], ["Si", 0.0007, 0.8339, 0.0549], ["Si", 0.9997, 0.3348, 0.0549], ["C", 0.1667, 0.5, 0.0688], ["C", 0.3333, 0.8333, 0.0688], ["C", 0.1667, 1.0, 0.0688], ["C", 0.3333, 0.3333, 0.0688], ["C", 0.5, 0.6667, 0.0688], ["C", 0.5, 0.1667, 0.0688], ["C", 0.6667, 0.5, 0.0688], ["C", 0.8333, 0.8333, 0.0688], ["C", 0.6667, 1.0, 0.0688], ["C", 0.8333, 0.3333, 0.0688], ["C", 0.0, 0.6667, 0.0688], ["C", 0.0, 0.1667, 0.0688], ["Si", 0.1667, 0.5, 0.1102], ["Si", 0.3333, 0.8333, 0.1102], ["Si", 0.1667, 1.0, 0.1102], ["Si", 0.3333, 0.3333, 0.1102], ["Si", 0.5, 0.6667, 0.1102], ["Si", 0.5, 0.1667, 0.1102], ["Si", 0.6667, 0.5, 0.1102], ["Si", 0.8333, 0.8333, 0.1102], ["Si", 0.6667, 1.0, 0.1102], ["Si", 0.8333, 0.3333, 0.1102], ["Si", 0.0, 0.6667, 0.1102], ["Si", 0.0, 0.1667, 0.1102], ["C", 0.1667, 0.6667, 0.124], ["C", 0.3333, 0.0, 0.124], ["C", 0.1667, 0.1667, 0.124], ["C", 0.3333, 0.5, 0.124], ["C", 0.5, 0.8333, 0.124], ["C", 0.5, 0.3333, 0.124], ["C", 0.6667, 0.6667, 0.124], ["C", 0.8333, 0.0, 0.124], ["C", 0.6667, 0.1667, 0.124], ["C", 0.8333, 0.5, 0.124], ["C", 0.0, 0.8333, 0.124], ["C", 0.0, 0.3333, 0.124], ["Si", 0.1667, 0.6667, 0.1654], ["Si", 0.3333, 0.0, 0.1654], ["Si", 0.1667, 0.1667, 0.1654], ["Si", 0.3333, 0.5, 0.1654], ["Si", 0.5, 0.8333, 0.1654], ["Si", 0.5, 0.3333, 0.1654], ["Si", 0.6667, 0.6667, 0.1654], ["Si", 0.8333, 0.0, 0.1654], ["Si", 0.6667, 0.1667, 0.1654], ["Si", 0.8333, 0.5, 0.1654], ["Si", 0.0, 0.8333, 0.1654], ["Si", 0.0, 0.3333, 0.1654], ["C", 1.0, 0.5, 0.179], ["C", 0.1667, 0.8333, 0.179], ["C", 0.0, 0.0, 0.179], ["C", 0.1667, 0.3333, 0.179], ["C", 0.3333, 0.6667, 0.179], ["C", 0.3333, 0.1667, 0.179], ["C", 0.5, 0.5, 0.179], ["C", 0.6667, 0.8333, 0.179], ["C", 0.5, 1.0, 0.179], ["C", 0.6667, 0.3333, 0.179], ["C", 0.8333, 0.6667, 0.179], ["C", 0.8333, 0.1667, 0.179], ["Si", 1.0, 0.5, 0.2205], ["Si", 0.1667, 0.8333, 0.2205], ["Si", 0.0, 0.0, 0.2205], ["Si", 0.1667, 0.3333, 0.2205], ["Si", 0.3333, 0.6667, 0.2205], ["Si", 0.3333, 0.1667, 0.2205], ["Si", 0.5, 0.5, 0.2205], ["Si", 0.6667, 0.8333, 0.2205], ["Si", 0.5, 1.0, 0.2205], ["Si", 0.6667, 0.3333, 0.2205], ["Si", 0.8333, 0.6667, 0.2205], ["Si", 0.8333, 0.1667, 0.2205], ["C", 0.1667, 0.6667, 0.2343], ["C", 0.3333, 0.0, 0.2343], ["C", 0.1667, 0.1667, 0.2343], ["C", 0.3333, 0.5, 0.2343], ["C", 0.5, 0.8333, 0.2343], ["C", 0.5, 0.3333, 0.2343], ["C", 0.6667, 0.6667, 0.2343], ["C", 0.8333, 0.0, 0.2343], ["C", 0.6667, 0.1667, 0.2343], ["C", 0.8333, 0.5, 0.2343], ["C", 0.0, 0.8333, 0.2343], ["C", 0.0, 0.3333, 0.2343], ["H", 0.1667, 0.6667, 0.2577], ["H", 0.3333, 0.0, 0.2577], ["H", 0.1667, 0.1667, 0.2577], ["H", 0.3333, 0.5, 0.2577], ["H", 0.5, 0.8333, 0.2577], ["H", 0.5, 0.3333, 0.2577], ["H", 0.6667, 0.6667, 0.2577], ["H", 0.8333, 0.0, 0.2577], ["H", 0.6667, 0.1667, 0.2577], ["H", 0.8333, 0.5, 0.2577], ["H", 0.0, 0.8333, 0.2577], ["H", 0.0, 0.3333, 0.2577], ["Ta", 0.0614, 0.8832, 0.7369], ["O", 0.0131, 0.9944, 0.6362], ["O", 0.2506, 0.2651, 0.8529], ["O", 0.3341, 0.1642, 0.6356], ["O", 0.7224, 0.2957, 0.8711], ["Ta", 0.7538, 0.965, 0.6665], ["O", 0.0879, 0.6078, 0.9002], ["O", 0.0252, 0.5274, 0.9607], ["O", 0.7496, 0.5121, 0.7942], ["Ta", 0.1517, 0.9897, 0.6626], ["O", 0.5583, 0.973, 0.8557], ["O", 0.5462, 0.1055, 0.7473], ["O", 0.858, 0.271, 0.7451], ["O", 0.0537, 0.381, 0.8723], ["Ta", 0.7592, 0.9023, 0.7796], ["O", 0.3787, 0.9607, 0.7965], ["O", 0.927, 0.9854, 0.8043], ["O", 0.478, 0.1555, 0.914], ["O", 0.1086, 0.2958, 0.8033], ["O", 0.9172, 0.9086, 0.7514], ["O", 0.6948, 0.9537, 0.745], ["O", 0.2417, 0.0323, 0.7493], ["O", 0.6554, 0.3121, 0.635], ["Ta", 0.5257, 0.1792, 0.6632], ["O", 0.6683, 0.7096, 0.7859], ["O", 0.1697, 0.339, 0.9653], ["O", 0.8276, 0.3215, 0.8111], ["O", 0.4908, 0.3208, 0.6798], ["O", 0.4905, 0.498, 0.9632], ["Ta", 0.0922, 0.1363, 0.8213], ["Ta", 0.3647, 0.8261, 0.6691], ["Ta", 0.1316, 0.581, 0.8538], ["O", 0.3182, 0.1508, 0.9653], ["Ta", 0.1034, 0.2485, 0.885], ["O", 0.1362, 0.4441, 0.6994], ["Ta", 0.6063, 0.5219, 0.7657], ["O", 0.3604, 0.7384, 0.709], ["O", 0.191, 0.342, 0.6363], ["La", 0.8221, 0.4433, 0.9234], ["O", 0.335, 0.8544, 0.9182], ["La", 0.9586, 0.4835, 0.7708], ["O", 0.1793, 0.8599, 0.6351], ["La", 0.7136, 0.5895, 0.6804], ["O", 0.9759, 0.1732, 0.9165], ["O", 0.4795, 0.3204, 0.7567], ["Ta", 0.2058, 0.6738, 0.9333], ["O", 0.8524, 0.6861, 0.9638], ["Ta", 0.2817, 0.5037, 0.8038], ["O", 0.5659, 0.9137, 0.6806], ["Ta", 0.4229, 0.1324, 0.7714], ["Ta", 0.4521, 0.8765, 0.8203], ["O", 0.8421, 0.1151, 0.6956], ["O", 0.7859, 0.8328, 0.685], ["O", 0.2042, 0.5099, 0.7601], ["O", 0.4171, 0.4353, 0.8039], ["Ta", 0.7194, 0.1213, 0.7257], ["Ta", 0.0297, 0.5058, 0.6762], ["O", 0.836, 0.1707, 0.9651], ["Ta", 0.3136, 0.5599, 0.7245], ["O", 0.0507, 0.8734, 0.6944], ["O", 0.8725, 0.4927, 0.6932], ["Ta", 0.7941, 0.0275, 0.9354], ["Ta", 0.334, 0.0205, 0.9384], ["O", 0.472, 0.0072, 0.965], ["O", 0.4262, 0.1364, 0.859], ["O", 0.6468, 0.9518, 0.8038], ["O", 0.158, 0.7009, 0.6782], ["O", 0.1772, 0.8233, 0.9638], ["O", 0.9734, 0.9846, 0.9641], ["O", 0.4061, 0.707, 0.7992], ["O", 0.6763, 0.0654, 0.9114], ["O", 0.6836, 0.3485, 0.9629], ["O", 0.2838, 0.5283, 0.8444], ["O", 0.2772, 0.3135, 0.9112], ["O", 0.937, 0.5628, 0.8479], ["O", 0.3469, 0.7004, 0.6374], ["O", 0.8327, 0.6556, 0.6366], ["O", 0.6443, 0.1896, 0.6922], ["O", 0.2548, 0.1293, 0.8064], ["O", 0.4902, 0.4816, 0.6359], ["Ta", 0.9471, 0.8301, 0.932], ["O", 0.2929, 0.5695, 0.9149], ["O", 0.3246, 0.6413, 0.9653], ["Ta", 0.5705, 0.1154, 0.8811], ["O", 0.2819, 0.7721, 0.8477], ["O", 0.0466, 0.7189, 0.7505], ["O", 0.2001, 0.168, 0.6815], ["O", 0.1117, 0.5468, 0.812], ["Ta", 0.3346, 0.3524, 0.6636], ["Ta", 0.3235, 0.4499, 0.9407], ["O", 0.724, 0.5724, 0.7345], ["O", 0.6665, 0.8307, 0.6337], ["O", 0.8839, 0.6681, 0.9092], ["Ta", 0.7623, 0.4223, 0.831], ["O", 0.8247, 0.1291, 0.6363], ["O", 0.4699, 0.5709, 0.7454], ["O", 0.6736, 0.8737, 0.9635], ["O", 0.3946, 0.4996, 0.6906], ["O", 0.9958, 0.0902, 0.8597], ["O", 0.9997, 0.4782, 0.6356], ["Ta", 0.424, 0.2808, 0.8348], ["O", 0.343, 0.9977, 0.6791], ["O", 0.144, 0.958, 0.9199], ["O", 0.594, 0.4337, 0.8493], ["O", 0.5366, 0.2421, 0.8065], ["O", 0.8251, 0.8863, 0.9146], ["O", 0.489, 0.0044, 0.6356]]}, "definitions": "The barrier for holes is the channel's valence edge less the insulator's, and that for electrons is the insulator's conduction edge less the channel's. By our own rule, the glass's valence edge passes over one filled level for every 20 anions, which in oxides usually puts it 0.2 to 0.7 eV under the highest, and with nitrogen can put it further. Its conduction edge passes over up to as many empty levels that are spread over fewer than ten atoms.", "run_times": ["r²SCAN and HSE06 on the channel's crystal (8 atoms): 8 s on 16 vCPUs (Intel Xeon).", "melt, quench and vibrations of the glass with PET-MAD, 6 runs (102 atoms): 1,970 to 2,643 s each on 4 vCPUs (AMD EPYC).", "r²SCAN relaxation of the glass in the DFT code, 6 runs (102 atoms): 142 to 890 s each on 16 vCPUs (AMD EPYC, Intel Xeon).", "levels of the glass in the DFT code, once with HSE06 and twice with dielectric-dependent PBE0, 6 runs (102 atoms): 246 to 553 s each on 16 vCPUs (AMD EPYC).", "melt and quench of the insulator on the channel with PET-MAD, 10 runs (275 atoms): 1,286 to 1,705 s each on 16 vCPUs (AMD EPYC).", "r²SCAN relaxation of the stack in the DFT code, 10 runs (371 atoms): 244 to 424 s each on 16 vCPUs (AMD EPYC, Intel Xeon)."]}